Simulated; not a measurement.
{"formula": "Y2NiIr4P3", "space_group": "P-4m2", "property": "relaxed structure and formation energy", "method": {"name": "r²SCAN", "program": "our DFT code", "known_error": "On magnetic metals in our tests, it missed measured formation enthalpies by 0.08 eV per atom and volumes by 2% on average. Its competing phases and elements may have used any of our builds. Put on one zero, their energies agreed within 0.13 meV per atom in nine of ten, but about one magnetic run in fifty ended in another state."}, "notes": ["A learned potential took the relaxation's first steps, and DFT finished it. No distortion of lower symmetry was looked for, except any that an order of spins or orbitals brings, so the crystal may be unstable against one.", "The values with spin–orbit coupling rest on a further run, with no atom moved and the spins started along c. All the others leave it out. In our tests on six compounds, our DFT code and VASP differed by 0.01 eV per atom on average in the coupling's effect on the formation energy.", "The hull is built from a list of measured and predicted phases of these elements, in the same method. Most of those were relaxed by a learned potential and then loosely by DFT, which in a few left the potential's cell as it was.", "In our tests the cohesive energies of 22 transition metals missed by 0.4 eV per atom on average, and a compound carries its elements' errors in proportion.", "The states at the Fermi level are averaged over about 0.1 eV.", "A label such as Ir1 counts that element's sites, in the structure's order.", "Our list of phases has no other structure of this formula, so none was compared."], "caution": "Some of these results are doubtful; see the notes after them.", "structure": {"cell": {"a": 4.041, "c": 9.731}, "sites": [["Y", "2g", 0, 0.5, 0.2432], ["Ni", "1a", 0, 0, 0], ["Ir", "1c", 0.5, 0.5, 0.5], ["Ir", "1d", 0, 0, 0.5], ["Ir", "2g", 0, 0.5, 0.8705], ["P", "1b", 0.5, 0.5, 0], ["P", "2g", 0, 0.5, 0.6391]], "relaxed_in": "r²SCAN", "before_relaxation": {"source": "a calculated one from the Alexandria database", "space_group": "P-4m2", "cell": {"a": 4.068, "c": 9.799}, "sites": [["Y", "2g", 0, 0.5, 0.2424], ["Ni", "1a", 0, 0, 0], ["Ir", "1c", 0.5, 0.5, 0.5], ["Ir", "1d", 0, 0, 0.5], ["Ir", "2g", 0, 0.5, 0.8698], ["P", "1b", 0.5, 0.5, 0], ["P", "2g", 0, 0.5, 0.6389]]}}, "values": {"formation_energy_eV_per_atom": -1.009, "energy_above_hull_meV_per_atom": 39, "cohesive_energy_eV_per_atom": 6.16, "band_gap_eV": 0.0, "states_at_fermi_level_per_eV_per_atom": 0.29, "unenhanced_sommerfeld_coefficient_mJ_per_K2_per_mol_of_atoms": 0.69, "density_g_per_cm3": 11.48, "volume_Å3_per_atom": 15.89, "magnetic_order": "antiferromagnetic", "kind_of_order_is_decided_in_this_method": false, "net_moment_μB_per_formula_unit": 0.0, "formation_energy_with_spin_orbit_eV_per_atom": -0.995, "band_gap_with_spin_orbit_eV": 0.0, "states_at_fermi_level_with_spin_orbit_per_eV_per_atom": 0.3, "dimensions_of_bonding": 3, "is_polar": false, "nearest_neighbours_Å": {"Ir–P": 2.25, "Ni–Ir": 2.38, "Y–Ir": 3.06}, "neighbours": {"Y": "8 Ir (4 at 3.06 and 4 at 3.21 Å), 6 P (4 at 3.08 and 2 at 3.11 Å) and 2 Ni at 3.11 Å [YP₆ trigonal prism; 1 more P at 3.85 Å]", "Ni": "4 Ir at 2.38 Å, 4 P at 2.86 Å and 4 Y at 3.11 Å", "Ir1 and Ir2": "4 P at 2.43 Å, 4 Ir at 2.86 Å and 4 Y at 3.21 Å [IrP₄ tetrahedron]", "Ir3": "3 P (1 at 2.25 and 2 at 2.38 Å), 2 Ni at 2.38 Å and 4 Y at 3.06 Å", "P1": "4 Ir at 2.38 Å, 4 Ni at 2.86 Å and 4 Y at 3.11 Å [distorted PIr₄Ni₄Y₄ cuboctahedron]", "P2": "5 Ir (1 at 2.25 and 4 at 2.43 Å) and 4 Y at 3.08 Å"}, "lowest_mixture_of_other_formulas": [{"formula": "Y2Ir4P3", "space_group": "I-4m2", "share_of_atoms": 0.6, "formation_energy_eV_per_atom": -1.162, "structure_is_from": "our own calculations"}, {"formula": "YIr2P", "space_group": "I4_1/amd", "share_of_atoms": 0.267, "formation_energy_eV_per_atom": -1.098, "structure_is_by_analogy": true}, {"formula": "Ni3P", "space_group": "I-4", "share_of_atoms": 0.133, "formation_energy_eV_per_atom": -0.438, "structure_is_from": "the Materials Project"}], "energy_above_that_mixture_meV_per_atom": 39}, "notes_on_the_results": {"notes": ["Through its 6 P, Y shares faces with 2 Y, edges with 2 Y, 2 Ni and 9 Ir, and corners with 8 Y (Y–P–Y 125 to 136°), 4 Ni and 10 Ir. Through its 4 P, Ni shares edges with 4 Y, 4 Ni and 4 Ir, and corners with 8 Y, 4 Ni (Ni–P–Ni 180°) and 8 Ir. Through their 4 P, Ir1 and Ir2 each share edges with 4 Y and 4 Ir, and corners with 8 Y and 8 Ir (Ir–P–Ir 112 to 124°). Through its 3 P, Ir3 shares edges with 5 Y and 2 Ni, and corners with 2 Y, 4 Ni and 10 Ir (Ir–P–Ir 106 to 124°).", "The formation energy is relative to hcp Y (ferromagnetic in r²SCAN, unlike the real metal; the moments lower that metal by about 40 meV per Y atom), ferromagnetic fcc Ni, fcc Ir and black P (measured enthalpies usually start from red P or else from white P, which lies higher).", "The magnetic order is undecided, since the lowest states are too close to rank with confidence. DFT often gives a metal weak moments that the real one lacks, so this one's may not be real.", "Its electrons could fill whole bands, but these overlap the next by at least 0.98 eV.", "The moments vanish in a run with spin–orbit coupling, so the magnetic order that is given may exist only without it."]}, "run_times": {"relaxation_and_ground_state": ["The learned potential PET-OMat, first guess at the structure, which DFT may not use (10 atoms): 11 s on 4 vCPUs (AMD EPYC).", "Our DFT code, r²SCAN single point, 7 runs: from 10 s (10 atoms, 196 k-points, light settings) to 43 s (20 atoms, 98 k-points, spin-polarised, light settings) on 4 vCPUs (AMD EPYC), summing to 2.5 min.", "Our DFT code, r²SCAN single point, 2 runs (spin-polarised): 18 s (10 atoms, 576 k-points) and 36 s (20 atoms, 288 k-points) on 16 vCPUs (AMD EPYC).", "Our DFT code, r²SCAN relaxation (10 atoms, 256 k-points, spin-polarised, 6 steps): 22 s on 16 vCPUs (AMD EPYC).", "Our DFT code, r²SCAN single point, 2 runs (20 atoms, spin-polarised, light settings): 67 s (100 k-points) and 75 s (108 k-points) on 4 vCPUs (AMD EPYC).", "Our DFT code, r²SCAN single point, 3 runs (spin-polarised, light settings): from 49 s (20 atoms, 108 k-points) to 4.9 min (40 atoms, 50 k-points) on 16 vCPUs (AMD EPYC), summing to 7.5 min.", "Our DFT code, r²SCAN single point with band energies (20 atoms, 288 k-points, bands at 96 k-points, spin-polarised): 75 s on 16 vCPUs (AMD EPYC).", "Our DFT code, r²SCAN single point with density of states (20 atoms, 50 k-points, 400-point k-mesh for the density of states, spin-polarised): 22 s on 16 vCPUs (AMD EPYC).", "Our DFT code, r²SCAN+SOC single point with density of states, 2 runs (20 atoms, 50 k-points, 400-point k-mesh for the density of states): 64 to 79 s each on 16 vCPUs (AMD EPYC).", "Our DFT code, r²SCAN+SOC single point with density of states (20 atoms, 50 k-points, 400-point k-mesh for the density of states): 12 min on 16 vCPUs (AMD EPYC).", "Together these used 7.0 vCPU-hours."]}}